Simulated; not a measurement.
{"formula": "NaBa2CuO4", "space_group": "P4/mmm", "property": "spin–orbit splittings at the band edges", "method": {"name": "r²SCAN with spin–orbit coupling", "program": "dft", "known_error": "In our tests on 11 semiconductors with no atom heavier than tellurium, r²SCAN's split-off energies were typically 5% under the measured ones (in Carrier and Wei, arXiv:cond-mat/0403409), while its gaps are usually too narrow, and its spin splittings have had only one test against measurement (Sakano et al., arXiv:1205.3005)."}, "notes": ["The bands, and so the gap, were made self-consistent with spin–orbit coupling, with no atom moved.", "The crystal has an inversion, which with time reversal keeps every level twofold, so no band's spins are split.", "The remaining notes are on the crystal's structure and ground state.", "In our tests on oxides and fluorides of Cu or Ag that is beyond divalent, the gap in r²SCAN was typically 45 to 65% narrower than HSE06's, which may itself be too wide."], "caution": "The crystal's structure or ground state is in some doubt; see the notes after the results.", "values": {"r²SCAN_gap_without_the_coupling_eV": 0.91, "r²SCAN_gap_with_the_coupling_eV": 0.91, "valence_top_at": "Z", "conduction_bottom_at": "M", "valence_spin_splitting_meV": 0, "valence_spin_splitting_coefficient_α_eV_Å": 0, "conduction_spin_splitting_meV": 0, "conduction_spin_splitting_coefficient_α_eV_Å": 0}, "structure": {"cell": {"a": 5.874, "c": 3.694}, "sites": [["Na", "1a", 0, 0, 0], ["Ba", "2e", 0, 0.5, 0.5], ["Cu", "1c", 0.5, 0.5, 0], ["O", "4j", 0.275, 0.275, 0]], "relaxed_in": "r²SCAN", "starting_structure": "a calculated one, made by putting other elements into a structure from the Materials Project or the Crystallography Open Database and relaxing it with the learned potential PET-OMat"}, "ground_state": {"method": "r²SCAN", "program": "dft", "energy_above_hull_meV_per_atom": 28, "magnetic_order": "none"}, "notes_on_the_results": {"notes": ["Without the coupling, neither edge is a threefold level that lies clear of the other bands, so no split-off energy is given.", "The remaining notes are on the crystal's structure and ground state.", "The crystal lies 28 meV per atom above another structure of this formula, one from our own calculations in space group I4/mmm."]}, "run_times": {"this_property": ["r²SCAN+SOC single point with band energies (8 atoms, 128 k-points, with a search for the band edges over many further k-points): 7 s on 16 vCPUs (Intel Xeon)."]}}